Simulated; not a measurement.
{"formula": "U2AmO6", "space_group": "P2", "property": "magnetic ground state among collinear orders", "method": {"name": "r²SCAN+U (U = 1 eV on uranium)", "program": "dft", "known_error": "On oxides and halides of Ce and uranium we have tested it on only two measured magnets, which are too few to give its error."}, "notes": ["The moments are spins alone, and a site's is that within a sphere whose radius is about 0.4 of its atom's shortest bond.", "A label such as U2 counts that element's sites, in the structure's order.", "The values with spin–orbit coupling rest on a further run, with no atom moved and the spins started along c. All the others leave it out. A small change in an actinide's spin doesn't show that the coupling matters little.", "Nearly all the compounds of Am from which the hull is built are copies of like elements' compounds, so a missing competing phase is likelier than usual.", "A partly filled 5f shell has several states in r²SCAN, and a calculation can end in one that is up to 0.1 eV per atom above the lowest, with another gap and another ranking of the magnetic orders. An order of the 5f electrons can distort a crystal far more here than it really does: in our tests it strained a cubic one by 3.5%. In our tests against measurement, r²SCAN bound trivalent americium too weakly, by about 0.8 eV for each Am atom, and tetravalent by 0.4. So it can make americium divalent where it really isn't.", "r²SCAN puts the filled 5f levels of americium too high and the empty ones too low, so the real gap may be much wider than r²SCAN's, as it was by 1.5 to 2 eV in our tests of three dioxides.", "With spin–orbit coupling a gap in r²SCAN+U is usually too narrow, so it needn't be nearer the real one than the gap without."], "caution": "Some of these results are doubtful; see the notes after them.", "structure": {"cell": {"a": 6.67, "b": 3.971, "c": 9.184, "beta": 90.81}, "sites": [["U", "2e", 0.167, 0, 0.6674], ["U", "2e", 0.333, 0.5015, 0.332], ["Am", "1a", 0, 0.5042, 0], ["Am", "1c", 0.5, 0.0013, 0], ["O", "2e", 0.0113, 0.507, 0.266], ["O", "2e", 0.166, 0.004, 0.9061], ["O", "2e", 0.1725, 0.0055, 0.4189], ["O", "2e", 0.3385, 0.5012, 0.1003], ["O", "2e", 0.3383, 0.5006, 0.5784], ["O", "2e", 0.4957, 0.9993, 0.2661]], "relaxed_in": "r²SCAN+U (U = 1 eV on uranium)", "starting_structure": "a guess, made by putting other elements into another crystal's structure, with its cell estimated from like compounds, by learned potentials and a fit to DFT's volumes"}, "values": {"magnetic_order": "ferromagnetic", "kind_of_order_is_decided_in_this_method": true, "net_moment_μB_per_formula_unit": 9.0, "magnetisation_T": 0.86, "site_moments_μB": {"U2": 1.06, "U1": 1.59, "Am1": 5.46, "Am2": 5.4, "O1": -0.05, "O6": -0.03, "O4": -0.08, "O2": -0.07, "O5": -0.05}, "with_spin_orbit": {"sizes_of_spin_moments_μB": {"U": {"from": 0.99, "to": 1.5}, "Am": 5.23}, "net_spin_moment_μB_per_formula_unit": 8.65}, "without_it_on_the_same_k_points": {"sizes_of_spin_moments_μB": {"U": {"from": 1.06, "to": 1.59}, "Am": 5.43}, "net_spin_moment_μB_per_formula_unit": 9.0}, "list_of_orders": null}, "ground_state": {"method": "r²SCAN+U", "program": "dft", "energy_above_hull_meV_per_atom": 21}, "notes_on_the_results": {"notes": ["The crystal's structure is within 0.1 Å of space group P2/m.", "The crystal's relaxation began in space group P-3m1 with 9 atoms in the primitive cell, and didn't keep that symmetry.", "Two compounds that might be among its lowest competing phases, U₅Am₅O₁₉ (structure by analogy, space group P1, with 29 atoms in its primitive cell) and U₉AmO₂₀ (structure by analogy, space group P-1, with 30 atoms in its primitive cell), went uncalculated, so the energy above the hull may be too low.", "The moments on uranium and americium are the spins alone, without the orbital moment, which opposes the spin and is usually as large or larger. The real moments on uranium and americium, and their order, may be quite different, or they may vanish.", "This is the lowest state found from 16 collinear starts. With the two compared states relaxed and with the full k-points, the best other state (spins opposed in none of the Am–U pairs at 3.75 Å, none of U–U at 3.78 Å, half of Am–U at 3.81 Å and none at 5.41 Å) lies 3.1 meV per U or Am atom higher.", "The runs that ranked the magnetic orders may have filled the f orbitals differently, so the energies of the first, rougher runs aren't listed.", "Parallel spins gain 18.1 meV per U or Am atom by a distortion that changes the crystal's symmetry, to which an opposed order led, and the comparison allows for that. Much of that gain may come from another filling of the f orbitals, and not from the atoms' moves.", "The electrons with a U may settle in several states, and this is the lowest that a search found in this cell. The orbitals with a U have less symmetry than the starting structure, and the atoms were free to follow. A run that starts from free atoms' orbitals, with high parallel spins, ends instead in a metal. Before DFT's relaxation, which may have begun from a structure that a learned potential had relaxed, that lies 30 meV per atom above the lowest state that a search of the orbitals finds."]}}